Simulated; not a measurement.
{"title": "Selective deposition: the packing of a layer of Si(nPr)(OMe)₃ [trimethoxy(propyl)silane] on a disordered RuO₂ layer on Ru(0001), with 3.8 OH per nm² (a model of ruthenium's native oxide)", "series": [{"series": "Selective deposition: a layer of Si(nPr)(OMe)₃ [trimethoxy(propyl)silane] on each surface", "what_changes": "the surface"}, {"series": "Selective deposition: a layer of each inhibitor on a disordered RuO₂ layer on Ru(0001), with 3.8 OH per nm² (a model of ruthenium's native oxide)", "what_changes": "the inhibitor"}], "layer": "a layer of SiC₅H₁₃O₂ and CH₃O from Si(nPr)(OMe)₃, held by Si–O bonds", "equation": "Si(nPr)(OMe)₃ → SiC₅H₁₃O₂* + CH₃O*", "notation": "A star marks what is bound to the surface. The bonds to the face that are named or listed are only those of each molecule's largest fragment.", "method": {"slab": "The slab has 3 atomic layers of the metal, of which the lowest is held at the bulk's places, under 16 formula units of RuO₂ that a learned potential cooled from 1400 K. r²SCAN+rVV10 chose the places of three split water molecules, and then relaxed shaken forms and the potential's annealed ones, until 60 further shakes gained under 0.02 eV. For this record DFT relaxed all but the 25 held atoms of the slab's 132 (Ru₉₁H₆O₃₅), in a periodic cell of 13.49 by 13.49 Å at 120° (1.57 nm²) that is 27.5 Å high.", "dft": "Plane-wave PAW DFT, with a cutoff of 540 eV (around which the plane waves fade out), the single k-point (0.25, 0.25), Gaussian smearing of 0.2 eV and a dipole correction. Each gas is one molecule in a box, at the same cutoff. Structures were converged on r²SCAN+rVV10's own forces, nearly always to 0.04 eV/Å, and to 0.1 unless a doubt says otherwise, by our optimiser, in which a learned potential only chooses the next point. Each energy is then a single point with a search for lower electronic states, magnetic ones included. The values in optB88-vdW, rev-vdW-DF2 and RPBE are such single points on r²SCAN+rVV10's structures, and not those methods' own minima or saddles. RPBE has no dispersion term, so can put a state that dispersion binds, as it does a large adsorbed molecule, far too high.", "form": "Its form is the product of a first reaction on the clean face: scission of its Si–OMe bond. Our rule on r²SCAN+rVV10's rates picked it as the likeliest to last, of the forms that were calculated.", "search": "Molecules were added one at a time, from 261 starts in all, which the potential PET-MAD (PET-MAD-S 1.6, learned from r²SCAN without spin), with D3(BJ) added, relaxed and ranked. In that search each took the lowest site that was left, and the earlier ones kept theirs, though DFT may have preferred other sites at each coverage. The best were also annealed from 450 K with a second learned potential. At each listed coverage DFT took a few steps from the best few of each search, and relaxed the lowest. A lower packing may exist.", "warnings": "The optimiser's points go through the program's interface for dynamics, which can warn of a trajectory's energy whenever the search jumps to an unrelated structure. A real change of electronic state at a given structure shows against its single point, and is then listed as a doubt."}, "known_errors": ["This method's transition states missed our check against measurements: r²SCAN+rVV10 put 18 of 19, mostly of small molecules on silicon and metals, lower against the gas than experiments do, and was off by 0.38 eV on average (76% of their mean size, or 3.7 decades in a rate at 250 °C), and rev-vdW-DF2 by 0.30 eV (59%). A second check judged r²SCAN+rVV10's mean errors by pass marks that we fixed beforehand. Its measurements are mostly of small molecules, and its desorptions mostly of weakly bound ones, near 200 K. The 55 free-energy barriers to desorption from metals were 22% off, mostly too high, which passes, but is no better than guessing one value for all (rev-vdW-DF2 was 30% off, mostly too low, and misses). Without Au and Ag r²SCAN+rVV10's error is 32%, which would miss. The 31 on bare oxides and graphite were 18% off, which passes (rev-vdW-DF2 was 29% off, and misses). The 20 prefactors of desorption were 1.5 decades off, mostly too high, which only just passes, but is no better than guessing one value for all. The 16 free-energy barriers to a first reaction on metals were 26% off, mostly too low, which misses (rev-vdW-DF2 was 26% off, mostly too low, and misses). The 14 free-energy barriers to a layer's decomposition on metals were 51% off, mostly too high, which misses, and is no better than guessing one value for all (rev-vdW-DF2 was 50% off, and misses). The worst was four times too high, in a perfect layer that left its fragments no free site, and 3 more layers gave no value. The 10 chances that a precursor reacts at a collision were 4.2 decades off, too high in 8, which misses, and is no better than guessing one value for all (rev-vdW-DF2 was 4.0 decades off, too high in 8, and misses). About half of those references are our estimates from the dose that saturates a face, whereas the calculation is for its best site. The 12 chances that H₂ or CH₄ reacts at a collision with a metal were 1.6 decades off, too high in 12, which passes (rev-vdW-DF2 was 1.0 decades off, too high in 10, and passes). The 43 full layers' densities were 27% off, which misses. On metals the outcome was right for 42 of 43 molecules that react on heating, and 18 of 27 that leave whole, which misses. Another 5 of its slowest cases hadn't ended. No rate was checked for a precursor of Mo, Ru or Hf, on a native oxide, or for any precursor on a layer.", "Of 30 random early layers that were searched again, twice as hard and from another seed, 28 (nine on conductors) were compared in r²SCAN+rVV10, as the other two had since been given another form. The full layer's count changed in 10 (36%), by one molecule in seven and by two in three, so its density is rough. At the same coverage the mean energy of adding moved by 0.05 eV on average (4% of its mean size), either way. The first molecule's moved by over 0.1 eV in five, and by 0.69 eV (32%) at most.", "This is one patch of 1.6 nm², whose sites differ from each other and from other patches', and it has many forms of much the same energy. Its thickness and oxygen content were set, and not calculated. In r²SCAN+rVV10 some of its Ru have weak moments, which weren't checked against a measurement.", "Every molecule takes one form, that of the first on the clean face, and counts only if it lies about as close to the face as that. Later reactions, such as further bonds to the face or cross-links, are left out, as are the barriers to adding each molecule. The cell holds a whole number of molecules, so the density comes in steps of 0.63 per nm². A real layer has disorder and gaps that so small a cell can't show.", "Energies are electronic ones, extrapolated to no smearing, with no zero-point, thermal or entropy terms and no spin–orbit coupling. They hold for this slab and coverage, and the slab's size wasn't varied for this case.", "These are calculated steps on ideal slabs, and no forecast of whether or where a film grows, even where the methods agree. A rule that we built on such steps called 22 of 50 published cases of selective deposition rightly (44%), where always saying “no selectivity” gets 25."], "doubts": ["Some of these results are doubtful; see the notes after them."], "coverages": {"about": "An energy of adding is the equation's, for each molecule that was added since the row before, and is negative where that is favourable. Heights are those of each molecule's top atom above the clean face's four highest heavy atoms. The hidden share and the widest opening (a circle's diameter) are of the molecules' van der Waals spheres, seen from straight above. The spacing is the mean distance to the nearest molecule's foot. Charges are Bader's, for each molecule's largest fragment. All but the energies are r²SCAN+rVV10's.", "in_order": [{"molecules": 0, "per_nm2": 0.0, "protons_on_the_face": {"O–H": 6}, "dipole_e_Å": -0.24, "cell's_moment_muB": 3.8, "work_function_eV": 5.54}, {"molecules": 1, "per_nm2": 0.6, "energy_of_adding_eV": {"r²SCAN+rVV10": -2.2, "rev-vdW-DF2": -1.58, "optB88-vdW": -1.93, "RPBE": 0.51}, "bonds_to_the_face": {"Si–O": {"for_each_molecule": 1.0, "mean_Å": 1.64}, "O–Ru": {"for_each_molecule": 1.0, "mean_Å": 2.14}}, "hydrogen_bonds": {"the face's O–H to its O": {"for_each_molecule": 1.0, "mean_Å": 2.0}}, "heights_Å": [3.4], "spacing_Å": 13.5, "hidden_share": 0.4, "widest_opening_Å": 6.9, "charge_e": 1.0, "protons_on_the_face": {"O–H": 6}, "dipole_e_Å": 0.58, "cell's_moment_muB": 3.8, "work_function_eV": 4.6}, {"molecules": 2, "per_nm2": 1.3, "is": "the full layer", "bonds_to_the_face": {"Si–O": {"for_each_molecule": 1.0, "mean_Å": 1.65}, "O–Ru": {"for_each_molecule": 0.5, "mean_Å": 2.15}}, "hydrogen_bonds": {"the face's O–H to its O": {"for_each_molecule": 1.5, "mean_Å": 1.99}}, "heights_Å": [3.2, 5.1], "spacing_Å": 6.8, "hidden_share": 0.7, "widest_opening_Å": 4.6, "charge_e": 0.92, "protons_on_the_face": {"O–H": 6}, "dipole_e_Å": 0.98, "cell's_moment_muB": 4.7, "work_function_eV": 4.14}, {"molecules": 3, "per_nm2": 1.9, "is": "one more than the full layer", "bonds_to_the_face": {"Si–O": {"for_each_molecule": 1.0, "mean_Å": 1.66}, "O–Ru": {"for_each_molecule": 0.3, "mean_Å": 2.15}}, "hydrogen_bonds": {"the face's O–H to its O": {"for_each_molecule": 1.0, "mean_Å": 1.99}}, "heights_Å": [3.3, 5.2, 5.2], "spacing_Å": 6.6, "hidden_share": 0.96, "widest_opening_Å": 1.7, "charge_e": 0.9, "protons_on_the_face": {"O–H": 6}, "dipole_e_Å": 1.09, "cell's_moment_muB": 2.7, "work_function_eV": 4.01}]}, "full_layer": {"criterion": "By our own criterion the layer is full once further molecules would each gain over 0.9 eV less than the first, on average. That includes 0.4 eV, as its first molecule lies deeper than in the separate calculation on the clean face. The rest is the least limit that we use.", "molecules": 2, "per_nm2": 1.3, "count_by_each_method_among_the_listed_coverages": {"r²SCAN+rVV10": 2, "rev-vdW-DF2": 2, "optB88-vdW": 2, "RPBE": 2}}, "values": [{"quantity": "the energy of adding the first molecule", "eV": {"r²SCAN+rVV10": -2.2, "rev-vdW-DF2": -1.58, "optB88-vdW": -1.93, "RPBE": 0.51}, "agreement": "The slab's 3 methods with dispersion agree on the sign, and span 0.62 eV, or 28% of r²SCAN+rVV10's value. RPBE, without dispersion, has the opposite sign to r²SCAN+rVV10."}, {"quantity": "the mean energy of adding a molecule, up to the full layer", "eV": {"r²SCAN+rVV10": -1.84, "rev-vdW-DF2": -1.35, "optB88-vdW": -1.67, "RPBE": 0.81}, "agreement": "The slab's 3 methods with dispersion agree on the sign, and span 0.49 eV, or 27% of r²SCAN+rVV10's value. RPBE, without dispersion, has the opposite sign to r²SCAN+rVV10."}], "notes": ["In optB88-vdW the atoms' moments differ much from r²SCAN+rVV10's in the clean slab, the cell with 1 molecule, the cell with 2 molecules, the cell with 3 molecules and the layer with a hole.", "In rev-vdW-DF2 the atoms' moments differ much from r²SCAN+rVV10's in the clean slab, the cell with 1 molecule, the cell with 2 molecules, the cell with 3 molecules and the layer with a hole.", "RPBE's values are less sure, since the program warned of the layer with a hole (changed order, unconfirmed state).", "In RPBE the atoms' moments differ much from r²SCAN+rVV10's in the clean slab, the cell with 1 molecule, the cell with 2 molecules, the cell with 3 molecules and the layer with a hole."], "structure": {"about": "The full layer as r²SCAN+rVV10 relaxed it, in Å, without the hydrogens on carbon. The vacuum lies along +z.", "cell_in_the_plane": [[13.49, 0.0], [-6.74, 11.68]], "molecules": ["Si 0.29 2.93 15.85; C 3.99 1.03 16.55; C 2.98 1.98 15.93; C 1.58 1.80 16.53; C -1.69 1.46 17.14; O -1.28 2.35 16.09; C -0.68 5.32 16.72; O 0.41 4.39 16.57; C 8.64 2.17 16.76; O 9.49 2.92 15.93", "Si 5.90 5.09 16.63; C 9.54 5.29 18.74; C 8.03 5.19 18.53; C 7.66 5.44 17.06; C 4.58 3.85 18.64; O 5.35 3.79 17.46; C 5.23 7.67 17.31; O 4.88 6.34 16.94; C 7.65 9.34 15.15; O 6.52 9.19 14.34"], "atoms_of_the_face_that_they_are_bonded_to": "Ru 9.46 2.51 14.05; Ru 6.80 8.99 12.36; O 0.20 2.96 14.22; Ru 11.83 1.92 14.01; O 5.59 4.70 15.05"}, "notes_on_the_results": {"doubts": ["Its first molecule's energy is -2.20 eV in r²SCAN+rVV10, where the separate calculation of its reactions on the clean face gave -1.74, at another site or in another pose or cell.", "The program warned of the cell with 2 molecules (lower energy magnetic state)."]}, "run_times": ["search for a layer's packing with the learned potential PET-MAD and D3(BJ), 3 runs (158 to 210 atoms): 651 to 863 s each on 32 vCPUs (AMD EPYC 9755).", "r²SCAN+rVV10 relaxation, with the learned potential PET-MAD choosing the steps, 3 runs (132 to 158 atoms): 682 to 1,814 s each on 16 vCPUs (AMD EPYC).", "r²SCAN+rVV10 single point, with a search for lower electronic states, 6 runs (132 to 210 atoms): 793 to 1,581 s each on 16 vCPUs (AMD EPYC).", "anneals by molecular dynamics, and relaxations with a learned potential, and not DFT, 3 runs (158 to 210 atoms): 49 to 101 s each on one shared H100.", "r²SCAN+rVV10 start of a relaxation, with the learned potential PET-MAD choosing the steps, 5 runs (158 atoms): 1,417 to 2,627 s each on 16 vCPUs (AMD EPYC).", "a run of the DFT code that needed more memory, 11 runs (184 to 210 atoms): 1,109 to 3,115 s each on 16 vCPUs (AMD EPYC, Intel Xeon).", "r²SCAN+rVV10 start of a relaxation, with the learned potential PET-MAD choosing the steps, 10 runs (184 to 210 atoms): 755 to 2,966 s each on 32 vCPUs (AMD EPYC, Intel Xeon).", "r²SCAN+rVV10 relaxation of a molecule in the DFT code, with the learned potential PET-MAD choosing the steps (26 atoms): 137 s on 8 vCPUs (Intel Xeon).", "r²SCAN+rVV10 single point of a molecule in the DFT code, with a search for lower electronic states (26 atoms): 79 s on 8 vCPUs (AMD EPYC).", "r²SCAN+rVV10 relaxation, with the learned potential PET-MAD choosing the steps (210 atoms): 2,018 s on 32 vCPUs (Intel Xeon).", "search for a layer's weakest molecule with the learned potential PET-MAD and D3(BJ) (184 atoms): 89 s on 16 vCPUs (AMD EPYC 9755).", "rev-vdW-DF2 single point, with a search for lower electronic states, 5 runs (132 to 210 atoms): 669 to 1,617 s each on 16 vCPUs (AMD EPYC, Intel Xeon).", "optB88-vdW single point, with a search for lower electronic states, 5 runs (132 to 210 atoms): 685 to 1,972 s each on 16 vCPUs (AMD EPYC, Intel Xeon).", "RPBE single point, with a search for lower electronic states, 5 runs (132 to 210 atoms): 566 to 2,562 s each on 16 vCPUs (AMD EPYC).", "rev-vdW-DF2 single point of a molecule in the DFT code, with a search for lower electronic states (26 atoms): 47 s on 8 vCPUs (AMD EPYC).", "optB88-vdW single point of a molecule in the DFT code, with a search for lower electronic states (26 atoms): 48 s on 8 vCPUs (Intel Xeon).", "RPBE single point of a molecule in the DFT code, with a search for lower electronic states (26 atoms): 44 s on 8 vCPUs (AMD EPYC)."]}